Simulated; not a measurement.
{"material": "ZrO2 with Ge on 12.5% of the cation sites, with the dopants clustered on neighbouring sites, stress-free", "series": ["ZrO2 with 4 Ge on cation sites, in a cell of 32 formula units, stress-free: the dopants' arrangement changes", "ZrO2 with 4 X on cation sites, in a cell of 32 formula units, with the dopants clustered on neighbouring sites, stress-free: the element X changes"], "method": "Plane-wave PAW DFT in our DFT code, with static nuclei, in a neutral periodic cell of 32 formula units, Zr28Ge4O64. Structures were searched with the learned potential PET-MAD, which also proposed the steps, and relaxed on r²SCAN+rVV10's forces at the k-point (¼, ¼, ¼). Values in r²SCAN, PBEsol and LDA are each relaxed again in that functional, on its own lattice, and HSE06's are single points on the r²SCAN+rVV10 structures. Energies, gaps and charges are taken on four k-points that include Γ, after a search for lower electronic states, which also tries spin in the main method, and in the others if the gap is narrow. A gap is between the last filled and the first empty level there, a defect's included. The smooth cutoff is centred at 570 eV, or 510 eV in HSE06. The cell's edges are free and its angles held, but for the monoclinic phase's own. The polar phase's long axis is a, its polar and spacer layers alternate along b, and its polar axis is c. Space groups are those of the pure oxides. Each phase was tested for a plateau by relaxing its atoms further, towards 0.001 eV/Å, and then its cell if they moved, and any fall of over 0.5 meV per formula unit was kept. Coordinations are Hoppe's effective ones, with their weighted bond lengths. The search for the tetragonal phase leans against forms in which Hf and Zr lose their eighth bond, and of two searches for a sevenfold phase, one that keeps it whole is preferred to one that half collapses. Two cells' levels are lined up by the mean electrostatic potential at their O atoms. There is no vibrational, surface or interface energy.", "known_errors": ["The checks against measurements give mean differences, for r²SCAN+rVV10 unless another method is named. Our marks were set beforehand. A value's is in brackets, and changes between compositions or stresses have to be within 50% of their size, with 80% going the right way.", "The polar phase's lattice constants, against measured ones of HfO2 with Ce, Y or Zr and of ZrO2: 0.6% off on 16 values (mark 1%). This met our marks.", "The HSE06 gap, against a film of Hf0.5Zr0.5O2: 6% too high on 1 value (mark 10%). This met our marks.", "The tetragonal phase's energy over the monoclinic's at 0 K, against the heats of that change in hot HfO2 and ZrO2: 28% too high on 2 values (mark 30%); the change is 98% off. This missed our marks.", "Whether the dopants with which one lab found a high remanent polarisation (Y, La, Sr, Ba, Nd, Sm and Er) favour polar over monoclinic HfO2, at 6.25%, more than those with a low one (Al, Ga, In, Mg, Co and Ni): 42 of 42 pairs go the right way. This met our marks. The order within either group wasn't tested.", "Which way HfO2's phases move with more Y, Sr, Ba, Mg or Ce, against experiment: 5 of 6 go the right way. This met our marks. The wrong one is Mg's.", "Other dopants weren't checked, nor the effects of vacancies or strain.", "VASP's r²SCAN+rVV10 differs by 6% on 23 energies (of 36 meV per formula unit on average).", "In undoped crystals, on 33 energies (of 47 meV per formula unit on average), the differences from the RPA are 6% for r²SCAN+rVV10, 33% for r²SCAN, 13% for PBEsol, 35% for LDA and 50% for HSE06.", "A doped cell's stress-free phases are searched twice, the second time harder. So a lower form may remain.", "Another quasi-random arrangement of the dopants changed 84 energies between phases by 24% on average, and 28 meV per formula unit at most."], "doubts": ["Some of these results are doubtful; see the notes after them."], "energy_over_the_polar_phase_meV_per_formula_unit": {"monoclinic (P2₁/c)": {"r²SCAN+rVV10": -6.6, "r²SCAN": -18.6, "PBEsol": -22.3, "LDA": -11.9, "HSE06": -30.1, "methods_agree_on_the_sign": "yes"}, "antipolar orthorhombic (Pbca)": {"r²SCAN+rVV10": 60.5, "r²SCAN": 67.6, "PBEsol": 56.4, "LDA": 52.1, "HSE06": 73.4, "methods_agree_on_the_sign": "yes"}, "tetragonal (P4₂/nmc)": {"r²SCAN+rVV10": -6.9, "r²SCAN": -2.9, "PBEsol": -2.3, "LDA": -15.0, "HSE06": -1.7, "methods_agree_on_the_sign": "too close to tell"}}, "lowest_of_these": {"r²SCAN+rVV10": "tetragonal or monoclinic (within 2 meV)", "r²SCAN": "monoclinic", "PBEsol": "monoclinic", "LDA": "tetragonal", "HSE06": "monoclinic"}, "phases": {"polar orthorhombic (Pca2₁)": {"search": "PET-MAD relaxed 51 starts, of which 51 kept this phase, and r²SCAN+rVV10 refined 3.", "r²SCAN+rVV10": {"a_b_c_A": [5.31, 5.004, 5.047], "volume_per_cation_site_A3": 33.52, "by_element": {"Ge": {"coordination": 5.8, "bond_A": 1.922, "bader_charge_e": 2.53}, "Zr": {"coordination": 6.4, "bond_A": 2.13, "bader_charge_e": 2.69}, "O": {"coordination": 3.1, "bond_A": 2.095, "bader_charge_e": -1.33}}, "mean_anion_shifts_from_fluorite_A": {"tetragonal_along_a": 0.405, "polar_along_c": 0.2, "antipolar_along_c": 0.272}, "rms_shift_from_the_pure_phase_A": 0.22}, "r²SCAN": {"a_b_c_A": [5.332, 5.013, 5.061]}, "PBEsol": {"a_b_c_A": [5.296, 4.999, 5.039]}, "LDA": {"a_b_c_A": [5.243, 4.965, 5.0]}, "gap_eV": {"r²SCAN+rVV10": 4.19, "r²SCAN": 4.19, "PBEsol": 3.56, "LDA": 3.62, "HSE06": 5.33}}, "monoclinic (P2₁/c)": {"search": "PET-MAD relaxed 51 starts, of which 51 kept this phase, and r²SCAN+rVV10 refined 2.", "r²SCAN+rVV10": {"a_b_c_A": [5.367, 5.108, 5.072], "angles_deg": [90.0, 90.0, 97.9], "volume_per_cation_site_A3": 34.43, "by_element": {"Ge": {"coordination": 5.6, "bond_A": 1.921, "bader_charge_e": 2.52}, "Zr": {"coordination": 6.4, "bond_A": 2.127, "bader_charge_e": 2.68}, "O": {"coordination": 3.2, "bond_A": 2.096, "bader_charge_e": -1.33}}}, "r²SCAN": {"a_b_c_A": [5.381, 5.12, 5.086], "angles_deg": [90.0, 90.0, 98.0]}, "PBEsol": {"a_b_c_A": [5.346, 5.102, 5.084], "angles_deg": [90.0, 90.0, 98.3]}, "LDA": {"a_b_c_A": [5.299, 5.064, 5.05], "angles_deg": [90.0, 90.0, 98.3]}, "gap_eV": {"r²SCAN+rVV10": 4.01, "r²SCAN": 3.97, "PBEsol": 3.37, "LDA": 3.42, "HSE06": 5.19}, "last_filled_and_first_empty_levels'_shifts_from_the_polar_phase_eV": {"HSE06": [0.06, -0.08]}}, "antipolar orthorhombic (Pbca)": {"search": "PET-MAD relaxed 75 starts, of which 75 kept this phase, and r²SCAN+rVV10 refined 8.", "r²SCAN+rVV10": {"a_b_c_A": [5.253, 4.986, 5.048], "volume_per_cation_site_A3": 33.06, "by_element": {"Ge": {"coordination": 5.4, "bond_A": 1.912, "bader_charge_e": 2.5}, "Zr": {"coordination": 6.7, "bond_A": 2.142, "bader_charge_e": 2.69}, "O": {"coordination": 3.2, "bond_A": 2.101, "bader_charge_e": -1.33}}}, "r²SCAN": {"a_b_c_A": [5.265, 5.001, 5.063]}, "PBEsol": {"a_b_c_A": [5.242, 4.98, 5.04]}, "LDA": {"a_b_c_A": [5.202, 4.942, 4.998]}, "gap_eV": {"r²SCAN+rVV10": 3.9, "r²SCAN": 3.89, "PBEsol": 3.27, "LDA": 3.33, "HSE06": 5.05}, "last_filled_and_first_empty_levels'_shifts_from_the_polar_phase_eV": {"HSE06": [0.17, -0.12]}}, "tetragonal (P4₂/nmc)": {"search": "PET-MAD relaxed 51 starts, of which 51 kept this phase, and r²SCAN+rVV10 refined 2.", "r²SCAN+rVV10": {"a_b_c_A": [5.22, 5.049, 5.043], "volume_per_cation_site_A3": 33.23, "by_element": {"Ge": {"coordination": 4.7, "bond_A": 1.845, "bader_charge_e": 2.51}, "Zr": {"coordination": 6.4, "bond_A": 2.141, "bader_charge_e": 2.7}, "O": {"coordination": 2.9, "bond_A": 2.081, "bader_charge_e": -1.34}}, "rms_shift_from_the_pure_phase_A": 0.23, "share_of_Hf_and_Zr_with_eight_bonds_of_those_that_vacancies_allow": 0.86}, "r²SCAN": {"a_b_c_A": [5.244, 5.061, 5.054]}, "PBEsol": {"a_b_c_A": [5.199, 5.042, 5.035]}, "LDA": {"a_b_c_A": [5.133, 5.005, 5.0]}, "gap_eV": {"r²SCAN+rVV10": 4.22, "r²SCAN": 4.21, "PBEsol": 3.59, "LDA": 3.63, "HSE06": 5.35}, "last_filled_and_first_empty_levels'_shifts_from_the_polar_phase_eV": {"HSE06": [-0.14, -0.13]}}, "non-polar orthorhombic (Pbcn)": {"search": "PET-MAD relaxed 27 starts, of which 0 kept this phase, and r²SCAN+rVV10 refined 2.", "not_found": "In r²SCAN+rVV10 it relaxed to a structure nearer to the tetragonal phase. It ended 0.23 Å rms from the pure tetragonal phase, with 0 atoms over 0.7 Å from its sites, and 15% of the way to the Pbcn phase. That end lies at -6.9 meV per formula unit from the polar phase."}}, "r²SCAN+rVV10_structure_of_the_polar_phase": {"cell_A": [[10.619, 0.0, 0.0], [0.0, 10.008, 0.0], [0.0, 0.0, 10.095]], "fractional_positions": {"Ge": "0.0440 0.0072 0.0119; 0.9718 0.2499 0.2525; 0.2233 0.0040 0.2446; 0.2912 0.2477 0.0077", "Zr": "0.0127 0.0157 0.4826; 0.9751 0.2365 0.7462; 0.0191 0.4922 0.0068; 0.0126 0.5042 0.5087; 0.9876 0.7397 0.2500; 0.9938 0.7518 0.7615; 0.2223 0.0125 0.7445; 0.2619 0.2369 0.4819; 0.2341 0.5010 0.2554; 0.2368 0.4956 0.7556; 0.2623 0.7432 0.0029; 0.2562 0.7463 0.5046; 0.5202 0.9998 0.0036; 0.5105 0.0066 0.4960; 0.4942 0.2446 0.2442; 0.4756 0.2424 0.7443; 0.5152 0.5146 0.9960; 0.5110 0.5074 0.5010; 0.4809 0.7438 0.2545; 0.4803 0.7435 0.7476; 0.7384 0.9983 0.2551; 0.7275 0.0112 0.7442; 0.7661 0.2460 0.0000; 0.7613 0.2429 0.4927; 0.7362 0.5124 0.2480; 0.7376 0.5115 0.7506; 0.7711 0.7484 0.9985; 0.7689 0.7425 0.5064", "O": "0.1872 0.1110 0.0912; 0.1045 0.1473 0.3382; 0.1288 0.1470 0.6097; 0.0717 0.1049 0.8607; 0.0669 0.3866 0.1825; 0.1792 0.4082 0.4293; 0.0675 0.4052 0.6824; 0.1835 0.3751 0.9332; 0.1391 0.6362 0.1346; 0.1075 0.6447 0.3848; 0.1409 0.6376 0.6353; 0.1137 0.6282 0.8856; 0.0765 0.9107 0.1687; 0.1811 0.9159 0.4049; 0.0709 0.8990 0.6480; 0.1735 0.8949 0.9127; 0.4206 0.1457 0.0901; 0.3501 0.1018 0.3405; 0.3785 0.1058 0.6110; 0.3280 0.1361 0.8621; 0.3192 0.3461 0.1654; 0.4270 0.3411 0.4155; 0.3178 0.3450 0.6571; 0.4248 0.3534 0.9176; 0.3881 0.6151 0.1273; 0.3569 0.6086 0.3773; 0.3853 0.6095 0.6254; 0.3603 0.6107 0.8772; 0.3192 0.8671 0.1728; 0.4280 0.8394 0.4306; 0.3145 0.8465 0.6761; 0.4258 0.8469 0.9226; 0.6591 0.1319 0.1254; 0.6102 0.1390 0.3721; 0.6298 0.1483 0.6201; 0.5920 0.1372 0.8718; 0.5760 0.4067 0.1661; 0.6758 0.4057 0.4189; 0.5663 0.4097 0.6763; 0.6805 0.4101 0.9230; 0.6403 0.6469 0.1229; 0.6106 0.6422 0.3736; 0.6375 0.6418 0.6230; 0.6120 0.6466 0.8722; 0.5702 0.9066 0.1820; 0.6820 0.9088 0.4322; 0.5632 0.9087 0.6719; 0.6826 0.9077 0.9236; 0.9319 0.1252 0.1052; 0.8648 0.1180 0.3560; 0.8795 0.1039 0.6110; 0.8330 0.1318 0.8560; 0.8263 0.3379 0.1817; 0.9360 0.3393 0.4164; 0.8197 0.3527 0.6576; 0.9239 0.3527 0.9135; 0.8911 0.6026 0.1271; 0.8622 0.6079 0.3783; 0.8924 0.6158 0.6297; 0.8647 0.6192 0.8761; 0.8236 0.8403 0.1764; 0.9259 0.8508 0.4163; 0.8202 0.8434 0.6833; 0.9400 0.8666 0.9381"}}, "notes_on_the_results": {"doubts": ["The cell that is listed as the monoclinic phase is strongly distorted, and lies 26% of the way to the tetragonal phase."]}, "run_times": ["one phase's search with PET-MAD, and its r²SCAN+rVV10 relaxations in our DFT code, 10 runs (96 atoms): 192 to 1,962 s each on 8 vCPUs (AMD EPYC, AMD EPYC 9755, Intel Xeon).", "tighter r²SCAN+rVV10 relaxations of the phases in our DFT code, 4 runs (96 atoms): 60 to 180 s each on 8 vCPUs (AMD EPYC, Intel Xeon).", "r²SCAN+rVV10 single points in our DFT code, with a search for lower electronic states and Bader charges (96 atoms): 1,202 s on 8 vCPUs (Intel Xeon).", "the phases, bands and saddle relaxed again in r²SCAN, in our DFT code, with steps from PET-MAD (96 atoms): 1,424 s on 8 vCPUs (Intel Xeon).", "tighter r²SCAN relaxations of the phases in our DFT code (96 atoms): 319 s on 8 vCPUs (Intel Xeon).", "r²SCAN single points in our DFT code, with a search for lower electronic states (96 atoms): 1,023 s on 8 vCPUs (Intel Xeon).", "the phases, bands and saddle relaxed again in PBEsol, in our DFT code, with steps from PET-MAD (96 atoms): 1,683 s on 8 vCPUs (Intel Xeon).", "tighter PBEsol relaxations of the phases in our DFT code (96 atoms): 145 s on 8 vCPUs (Intel Xeon).", "PBEsol single points in our DFT code, with a search for lower electronic states (96 atoms): 181 s on 8 vCPUs (Intel Xeon).", "the phases, bands and saddle relaxed again in LDA, in our DFT code, with steps from PET-MAD (96 atoms): 2,945 s on 8 vCPUs (Intel Xeon).", "tighter LDA relaxations of the phases in our DFT code (96 atoms): 105 s on 8 vCPUs (Intel Xeon).", "LDA single points in our DFT code, with a search for lower electronic states (96 atoms): 118 s on 8 vCPUs (Intel Xeon).", "HSE06 single points in our DFT code, with a search for lower electronic states (96 atoms): 1,292 s on 16 vCPUs (AMD EPYC 9R45)."]}